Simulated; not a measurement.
{"property": "binding energies and charge levels of a defect pair", "host": "monoclinic ZrO₂", "formula": "ZrO2", "space_group": "P2_1/c", "defect": "Al on a site of Zr next to F on a site of O", "symbol": "Al_Zr–F_O", "method": "The defects' values and the gaps are calculated by DFT, and not measured. The main ones are the hybrid HSE06's, with PBE0's and r²SCAN's beside them where those were obtained. The program is the DFT code, a plane-wave PAW code, at 420 eV, with one mean-value k-point in each supercell. In every functional the cell is held at r²SCAN's lattice, and the host's sites and the distances between them are r²SCAN's. At each charge r²SCAN relaxed many starts in the small cell (sites, bonds made or broken, spins and random moves), and the best of those in the main cell. HSE06 then relaxed the best few at the charges that might be stable, with further starts where a carrier might settle on one atom. PBE0, whose gap is wider, relaxed HSE06's lowest states again. Charged cells have Kumagai and Oba's correction (Phys. Rev. B 89, 195205), by our own code, with the static permittivity. Band edges are the perfect crystal's in the same functional, a hybrid's from a coarse mesh plus r²SCAN's change to a fine one, and they aren't shifted to the measured gap. As a check of the size, r²SCAN's lowest structures were relaxed again in the large cell. There is no spin–orbit coupling, dispersion term or vibrational energy. Each run's spin is collinear and fixed. Open shells with no net spin were tried only on dangling bonds in a covalent crystal, or where some moments had turned over by themselves. Holes on separate anions were mostly tried only with parallel spins, so their net spin is undecided.", "known_error": "Against 60 measured levels of pairs, most of them in Si and none a deep one in an oxide, this method's HSE06 missed by 0.09 eV on average and by at most 0.42, so close levels or spins may be in the wrong order, and 14 of the 60 came out metastable or at or beyond a band's edge. Against 18 measured binding energies HSE06 missed by 0.21 eV on average and by at most 0.74, nearly always binding too strongly. Other functionals' values weren't checked against measurements. Levels in wide-gap oxides and nitrides are probably less sure, since they move with the share of exact exchange. The large cell moved about 95% of r²SCAN's levels and bindings by 0.09 eV or less, though it tends to move a layered host's further. Searching 61 defects again, with three times the random moves, found a lower state in HSE06 for 5 of them, by 0.2 to 0.5 eV, and at 7 of 183 stable charges.", "definitions": "The two parts are nearest neighbours of their kinds of site, and an interstitial lies beside its partner or on an atom beside it. A binding energy is the separate parts' energy less the pair's, so it's positive where they attract. At a fixed charge the parts share it in the cheapest way that their counted states allow, which may leave a hole (h⁺) or an electron (e⁻) to the crystal. At a given Fermi level each has its own stable charge, and electrons come and go at that level. A neutral defect is the lowest of its neutral state and its charged ones with their carriers given to the crystal, at the band's edge or self-trapped. Each charge has the lowest sites, shape and spin that were found for it, so a level may join states on unlike sites. Levels are thermodynamic. Stable charges, structures and unlabelled values are HSE06's. A level at or just beyond an edge is of a localised state, and may lie inside the real gap, above all where HSE06's is too narrow. Another functional's values are for the same charges, from its own valence band, and may lie outside its own gap. They're left out where no such state was obtained in it, or its lowest isn't counted. A state isn't counted if a carrier has over 30% of its weight spread on the far half of the atoms, so shallow, hydrogen-like levels are missing, and such a donor or acceptor shows as charged across the gap. Nor is one in which the host breaks down at an extreme charge, by joining its anions with more holes than the parts bring or by further atoms leaving their sites, though most that have a milder charge's shape do count, as do most pairs with v_O at +2. Such states weren't searched in full. A state's energy is its cell's less the perfect cell's, with its electrons exchanged at the valence band's top and no reservoir for its atoms. Its nearest atoms are in Å from its middle. An atom's moment is the spin in its share of the cell, which can be a neighbour's dangling bond's. A small v is a vacancy.", "notes_with_values_in_HSE06_unless_they_name_another_method": ["Some of these results are doubtful; see the notes after them."], "band_gap_eV": {"HSE06": 5.21, "PBE0": 5.97, "r2SCAN": 4.16}, "binding_energies": {"at_fixed_charge": [{"reaction": "Al_Zr(0) + F_O(+1) → Al_Zr–F_O(+1)", "binding_eV": {"HSE06": 0.19, "PBE0": 0.18, "r2SCAN": 0.24, "r2SCAN_in_the_large_cell": 0.24}}, {"reaction": "Al_Zr(-1) + F_O(+1) → Al_Zr–F_O(0)", "binding_eV": {"HSE06": 0.65, "PBE0": 0.65, "r2SCAN": 0.58, "r2SCAN_in_the_large_cell": 0.58}}], "by_fermi_level_in_HSE06": [{"fermi_level": "the host's own trapped hole's", "reaction": "Al_Zr(+1) + F_O(+1) + e⁻ → Al_Zr–F_O(+1)", "doubt": "Undecided, since in HSE06 it would move by -0.3 eV with the rearranged states that aren't counted.", "binding_eV": {"HSE06": -0.18}}, {"fermi_level": "mid-gap", "reaction": "Al_Zr(-1) + F_O(+1) → Al_Zr–F_O(0)", "binding_eV": {"HSE06": 0.65}}, {"fermi_level": "the conduction band's bottom", "reaction": "Al_Zr(-1) + F_O(0) → Al_Zr–F_O(0) + e⁻", "binding_eV": {"HSE06": 0.51}}], "between_neutral_defects_in_HSE06": {"binding_eV": {"HSE06": 4.81}, "with_their_carriers_in_the_crystal": []}, "further_apart_in_r2SCAN": {"charge": 0, "about": "Some pairings beyond nearest neighbours, on the nearest pair's kinds of site, each relaxed once at its spin, with no search. A negative energy means that it's bound more strongly.", "pairings": [{"sites_apart_Å": 3.61, "energy_above_the_nearest_pair_eV": {"r2SCAN": 0.48}}, {"sites_apart_Å": 3.75, "energy_above_the_nearest_pair_eV": {"r2SCAN": 0.48}}, {"sites_apart_Å": 3.96, "energy_above_the_nearest_pair_eV": {"r2SCAN": 0.45}}, {"sites_apart_Å": 4.31, "energy_above_the_nearest_pair_eV": {"r2SCAN": 0.4}}, {"sites_apart_Å": 4.57, "energy_above_the_nearest_pair_eV": {"r2SCAN": 0.45}}, {"sites_apart_Å": 4.81, "energy_above_the_nearest_pair_eV": {"r2SCAN": 0.45}}, {"sites_apart_Å": 4.91, "energy_above_the_nearest_pair_eV": {"r2SCAN": 0.39}}, {"sites_apart_Å": 5.02, "energy_above_the_nearest_pair_eV": {"r2SCAN": 0.43}}]}}, "stable_charges_in_HSE06": [1, 0], "charge_transition_levels": [{"transition": "(+1/0)", "above_valence_band_eV": {"HSE06": 0.45, "PBE0": 0.83, "r2SCAN": -0.09, "r2SCAN_in_the_large_cell": -0.09}, "below_conduction_band_in_HSE06_eV": 4.76}], "parts_alone": {"Al_Zr": {"stable_charges_in_HSE06": [1, 0, -1], "charge_transition_levels": [{"transition": "(+1/0)", "above_valence_band_eV": {"HSE06": 0.54, "PBE0": 0.92, "r2SCAN": 0.0, "r2SCAN_in_the_large_cell": -0.01}, "below_conduction_band_in_HSE06_eV": 4.67}, {"transition": "(0/-1)", "above_valence_band_eV": {"HSE06": 0.91, "PBE0": 1.3, "r2SCAN": 0.26, "r2SCAN_in_the_large_cell": 0.25}, "below_conduction_band_in_HSE06_eV": 4.3}]}, "F_O": {"stable_charges_in_HSE06": [1, 0], "charge_transition_levels": [{"transition": "(+1/0)", "above_valence_band_eV": {"HSE06": 5.07, "PBE0": 5.48}, "below_conduction_band_in_HSE06_eV": 0.14}]}}, "states": [{"method": "HSE06", "charge": 1, "stable_for_fermi_levels_eV": [0.0, 0.45], "net_spin_μB": 1, "structure": "One Al lies 0.50 Å from a 7-fold site of Zr, with 5 O at 1.85 to 1.98 Å and 1 F at 2.39 Å. One F lies on a 3-fold site of O, with 2 Zr at 2.22 to 2.23 Å, 1 Al at 2.39 Å and 6 O at 2.60 to 2.86 Å. Those two atoms are 2.39 Å apart. Its largest moments, in μB, are 0.71 on O and 0.20 on O.", "energy_eV": {"HSE06": 3409.108}, "of_which_Kumagai_Oba_correction_eV": -0.076, "nearest_atoms": ["Al 0.58 0.88 -0.56", "F -0.58 -0.88 0.56", "O -1.08 1.71 -0.50", "O 1.61 2.16 -1.44", "O -0.20 -0.03 -2.03", "O 1.29 1.65 1.05", "O 2.00 -0.43 -1.01", "Zr -2.43 -2.06 0.24", "Zr 0.09 -1.64 2.55", "O -1.60 -2.69 2.12", "O 1.81 -0.59 1.66", "O -1.09 -0.12 3.19", "O -1.16 -3.47 -0.49", "O 1.20 -3.12 1.23", "O -3.03 -0.55 -1.13"], "next_state_found": {"method": "HSE06", "higher_by_eV": {"HSE06": 0.12}, "net_spin_μB": 1, "structure": "One Al lies on a 7-fold site of Zr, with 5 O at 1.91 to 2.10 Å and 1 F at 1.93 Å. One F lies on a 3-fold site of O, with 1 Al at 1.93 Å, 2 Zr at 2.25 to 2.31 Å and 8 O at 2.47 to 2.83 Å. Those two atoms are 1.93 Å apart. Its largest moments, in μB, are 0.75 on O and 0.12 on O."}}, {"method": "HSE06", "charge": 0, "stable_for_fermi_levels_eV": [0.45, 5.21], "net_spin_μB": 0, "structure": "One Al lies 0.50 Å from a 7-fold site of Zr, with 5 O at 1.85 to 2.00 Å. One F lies on a 3-fold site of O, with 2 Zr at 2.17 to 2.25 Å, 1 Al at 2.43 Å and 4 O at 2.58 to 2.79 Å. Those two atoms are 2.43 Å apart.", "energy_eV": {"HSE06": 3409.555}, "of_which_Kumagai_Oba_correction_eV": 0, "nearest_atoms": ["Al 0.61 0.90 -0.54", "F -0.61 -0.90 0.54", "O -1.06 1.70 -0.51", "O 1.64 2.15 -1.47", "O -0.18 -0.04 -2.02", "O 1.27 1.86 1.05", "O 2.03 -0.41 -1.04", "Zr -2.40 -2.09 0.24", "Zr 0.18 -1.63 2.52", "O -1.57 -2.72 2.09", "O 1.76 -0.68 1.66", "O -1.07 -0.14 3.18", "O -1.14 -3.51 -0.50", "O -3.01 -0.58 -1.14", "O -3.44 -0.51 1.48", "O 1.22 -3.20 1.23"], "next_state_found": {"method": "HSE06", "higher_by_eV": {"HSE06": 0.28}, "net_spin_μB": 0, "structure": "One Al lies on a 7-fold site of Zr, with 5 O at 1.92 to 2.16 Å and 1 F at 1.95 Å. One F lies on a 3-fold site of O, with 1 Al at 1.95 Å, 2 Zr at 2.24 to 2.31 Å and 8 O at 2.46 to 2.85 Å. Those two atoms are 1.95 Å apart."}}, {"method": "HSE06", "charge": -1, "stable_for_fermi_levels_eV": null, "net_spin_μB": 1, "structure": "One Al lies 0.48 Å from a 7-fold site of Zr, with 5 O at 1.85 to 1.99 Å and 1 F at 2.39 Å. One F lies on a 3-fold site of O, with 2 Zr at 2.23 to 2.26 Å, 1 Al at 2.39 Å and 6 O at 2.60 to 2.87 Å. Those two atoms are 2.39 Å apart. Its largest moments, in μB, are 0.34 on Zr.", "energy_eV": {"HSE06": 3414.786}, "of_which_Kumagai_Oba_correction_eV": 0.205}], "search": {"charges_tried": [-2, -1, 0, 1, 2], "r2SCAN_relaxations_in_the_small_cell": 292, "r2SCAN_relaxations_in_the_main_cell": 25, "HSE06_relaxations": 18}, "host_crystal": {"lattice": "relaxed in r²SCAN", "primitive_cell_Å": ["5.1540 0.0000 -0.0098", "0.0000 5.2256 0.0000", "-0.8618 0.0000 5.2606"], "atoms_Å": ["Zr 0.9036 0.2201 1.5249", "Zr 3.3885 5.0055 3.7259", "Zr 3.8195 2.8328 1.0956", "Zr 0.4727 2.3927 4.1552", "O -0.1904 3.8812 2.7459", "O 4.4826 1.3444 2.5049", "O 4.0516 1.2684 5.1352", "O 0.2405 3.9572 0.1156", "O 1.6574 0.8734 3.4432", "O 2.6348 4.3522 1.8076", "O 2.2039 3.4861 4.4379", "O 2.0883 1.7394 0.8129"], "static_permittivity_in_r2SCAN_xx_yy_zz": [22.5, 21.0, 16.8], "supercells": {"small": {"atoms": 72, "nearest_image_Å": 9.6}, "main": {"atoms": 144, "nearest_image_Å": 12.5, "matrix": [[-1, -2, -1], [1, -2, 1], [-2, 1, 1]], "k_point": [0.23, -0.23, 0.208]}, "large": {"atoms": 288, "nearest_image_Å": 16}}}, "notes_on_the_results": {"notes_with_values_in_HSE06_unless_they_name_another_method": ["Al_Zr–F_O(+2) has a state in which atoms of the host have joined or left their sites to take the further holes, which isn't counted. It would lie under the less positive charges for a Fermi level below 0.95 eV.", "Al_Zr(+1) has a state in which atoms of the host have joined or left their sites to take the further holes, which isn't counted. It would lie under the less positive charges for a Fermi level below 1.12 eV. The state that is given lies 0.79 eV above it.", "Al_Zr(+2) has a state in which atoms of the host have joined or left their sites to take the further holes, which isn't counted. It would lie under the less positive charges for a Fermi level below 1.07 eV.", "In HSE06 the host traps a hole by itself, 0.17 eV from the band's edge, so a further one that a defect holds no more than 0.05 eV deeper isn't counted."]}, "run_times": ["search of many r²SCAN relaxations, four at a time, in the small cell, 8 runs (72 atoms): 713 to 1,193 s each on 16 vCPUs (AMD EPYC).", "r²SCAN relaxation, in the main cell, 34 runs: 39 to 235 s each on 8 vCPUs (AMD EPYC).", "HSE06 band edges, in the primitive cell (12 atoms): 15 s on 32 vCPUs (AMD EPYC).", "r²SCAN band edges, in the primitive cell, 2 runs (12 atoms): 4 to 33 s each on 32 vCPUs (AMD EPYC).", "HSE06 relaxation, in the main cell, 19 runs: 6 to 37 s each on one H100.", "r²SCAN relaxation, in the large cell, 3 runs: 4 to 9 s each on one H100.", "PBE0 relaxation, in the main cell, 5 runs: 5 to 12 s each on one H100.", "PBE0 band edges, in the primitive cell (12 atoms): 13 s on 32 vCPUs (AMD EPYC)."]}